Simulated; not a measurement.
{"formula": "MgPd6Pt", "space_group": "Fm-3m", "property": "electric field gradients and quadrupole couplings", "method": {"name": "r²SCAN", "program": "our DFT code", "known_error": "In our tests on 74 crystals, 83 quadrupole couplings of various elements lay typically 10% from the measured ones, and within 25% four times in five, though small ones can be far off."}, "notes": ["The gradients are for atoms at rest. Vzz is the tensor's principal value of largest size. A coupling is the size of eQVzz/h, for the isotope's tabulated quadrupole moment Q (Stone, IAEA, INDC(NDS)-0833, 2021).", "Spin–orbit coupling is left out, which can move the gradients at and beside Pt. In our tests it moved some heavy elements' by next to nothing, and Bi's in Bi₂Se₃ by over half.", "The gradient at Pd is what is left of large parts that cancel. In our repeats of gradients over 0.3 × 10²¹ V/m² that passed our other checks, our DFT code's and VASP's sizes differed by over a quarter at 3 of 36 sites of Pd and 12 of 55 of Pt."], "structure": {"cell": {"a": 7.825}, "sites": [["Mg", "4a", 0, 0, 0], ["Pd", "24d", 0, 0.25, 0.25], ["Pt", "4b", 0.5, 0.5, 0.5]], "relaxed_in": "r²SCAN", "starting_structure": "a guess, made by putting other elements into another crystal's structure, and relaxing or resizing it with learned potentials"}, "values": {"sites": {"Mg": {"Vzz_1e21_V_per_m2": 0.0}, "Pd": {"Vzz_1e21_V_per_m2": 2.75, "asymmetry": 0.28, "Vzz_axis": "along ⟨110⟩ (towards a neighbouring Mg)", "isotope": "105Pd", "quadrupole_coupling_size_MHz": 43.8, "highest_NQR_line_MHz": 13.0}, "Pt": {"Vzz_1e21_V_per_m2": 0.0}}}, "ground_state": {"method": "r²SCAN", "program": "our DFT code", "energy_above_hull_meV_per_atom": 0, "magnetic_order": "none"}, "notes_on_the_results": {"notes": ["By Löwdin's projections, Pd's d orbitals hold 9.38 electrons, and dxy + dx²−y² − (dxz + dyz)/2 − dz² is −0.12, with z along the axis of Vzz. These counts move charge from anions to cations, so they compare only between sites with like neighbours, and to about 0.03 electron. A positive imbalance makes Vzz more positive, but uneven p orbitals, which aren't counted, often outweigh it."]}, "run_times": {"this_property": ["Our DFT code, r²SCAN single point with electric field gradients, 2 runs (8 atoms): 16 s (12×12×12 k-mesh) and 23 s (15×15×15 k-mesh) on 4 vCPUs (AMD EPYC).", "Our DFT code, r²SCAN single point (8 atoms, 9×9×9 k-mesh): 14 s on 4 vCPUs (AMD EPYC).", "Together these used 3.5 vCPU-minutes."]}}